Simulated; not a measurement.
{"formula": "CsDyS4", "space_group": "P4/nbm", "property": "point defect", "of": {"defect": "Cs vacancy"}, "method": {"name": "HSE06 supercell at one k-point, with the atoms held where r²SCAN+rVV10 left them after a search in PBEsol, and corrected for its size", "program": "VASP 6.6.1, with our DFT code for the band gap and the permittivities, and pydefect 0.10.1 for the correction"}, "notes": ["Charges from +3 to −1 were calculated, in a supercell of 48 atoms whose images lie 11.9 Å apart. There, at one mean-value k-point, away from Γ, VASP relaxed eight defect structures with PBEsol, and then, with r²SCAN+rVV10, the best at each charge that the defect held. A relaxation stops, often at its first step in the second functional, once it is predicted to gain under 4 meV more in the first or 8 meV in the second, and that gain is counted. One that runs out of steps may have up to 50 meV left. The size correction (after Kumagai and Oba) uses a static permittivity of 7.0 to 10.0 by axis.", "A shallow level's depth isn't the hybrid's own, since the model takes its mass and permittivity from the study in r²SCAN.", "The remaining notes are on the crystal's structure and ground state.", "Dy is calculated as trivalent, with its 4f electrons held in the core, so their moment and levels are left out. Its PAW file is pslibrary's, regenerated with an added f projector that was set by agreement with VASP.", "The gap in r²SCAN+rVV10 is typically 20 to 30% too narrow, by our tests."], "caution": "Some of these results are doubtful; see the notes after them.", "structure": {"origin_choice": 2, "cell": {"a": 5.931, "c": 8.568}, "sites": [["Cs", "2a", 0.25, 0.25, 0], ["Dy", "2b", 0.25, 0.25, 0.5], ["S", "8m", 0.1245, 0.8755, 0.3125]], "relaxed_in": "r²SCAN+rVV10", "starting_structure": "a calculated one from the Alexandria database"}, "values": {"host_band_gap_eV": 1.99, "stable_charges": [0, -1], "transition_levels": [{"charges": "0/-1", "above_valence_band_eV": 0.08, "below_conduction_band_eV": 1.91, "kind": "shallow acceptor"}]}, "ground_state": {"method": "r²SCAN+rVV10", "program": "our DFT code", "energy_above_hull_meV_per_atom": 2, "magnetic_order_without_4f_moments": "none"}, "notes_on_the_results": {"notes": ["VASP then ran HSE06 on two of the defect's structures and on the perfect cell, with the atoms held. Those are the states that were stable in r²SCAN or might become so, and the hybrid hasn't tested any other charge. The valence-band top is the perfect cell's highest level, moved by r²SCAN's step from its k-point to the true top, and the gap of 2.0 eV is HSE06's by our DFT code. The 4f electrons of Dy are held in the core, so any band edge, level or trapping that they would bring is left out.", "As the Fermi level rises through the gap, the defect's charge goes from 0 to −1. (0/−1) is shallow: no deeper state of its hole was found, and a hydrogen-like model with a calculated band mass of 0.49 free-electron masses binds it by roughly 0.083 eV. No positive state was found to be stable in the gap.", "Counting from the valence-band top, the study from r²SCAN+rVV10's energies, in the same gap, has (0/−1) shallow, about 0.083 eV from the valence-band top by a hydrogen-like model.", "At a charge of −1, its 8 nearest S (at first 3.56 Å away) move about 0.05 Å outwards, its 4 nearest Cs (at first 4.19 Å away) move about 0.3 Å inwards, and its 2 nearest Dy (at first 4.28 Å away) move by under 0.05 Å on average.", "In HSE06 some of the charge is in a band at a charge of 0, so that state is left out.", "These further numbers aren't settled. A state at a charge of 0 isn't counted, since some of the charge is in a band. If it is counted, then by HSE06's own states, at 0 and −1, (0/−1) lies 0.08 eV inside the valence band. The energy of so spread a hole depends on the cell. At its one k-point, the perfect crystal's highest filled level lies 0.37 eV below the valence-band top, and the hole gains up to 0.11 eV by exchange with itself."], "on_the_method": {"known_error": "This sort of defect wasn't checked systematically, but donors' levels deeper than 0.1 eV were 0.3 eV from measured ones on average, and anion vacancies' 0.5 eV."}}, "run_times": {"this_property": ["Our DFT code, r²SCAN single point, 2 runs (12 atoms): 5 s (36 k-points) and 10 s (150 k-points) on 4 vCPUs (AMD EPYC).", "Our DFT code, r²SCAN single point with band energies (12 atoms, 36 k-points, bands at 65 k-points): 7 s on 16 vCPUs (AMD EPYC).", "Our DFT code, r²SCAN single point with band energies, 2 runs (12 atoms): 7 s (36 k-points, bands at 17 k-points) and 8 s (64 k-points, bands at 4 k-points) on 4 vCPUs (AMD EPYC).", "Our DFT code, HSE06 single point with band energies (12 atoms, 64 k-points, bands at 1 k-point): 84 s on 16 vCPUs (AMD EPYC).", "Our DFT code, r²SCAN DFPT Γ-point phonons, permittivity and Born charges with their ground state (12 atoms, 64 k-points, 64-point k-mesh for the field's response in a reduced basis, 672-point k-mesh for the sum of the electric susceptibility): 3.4 min on 16 vCPUs (AMD EPYC).", "pydefect, finite-size charge corrections, 8 runs: 2 to 3 s each on 4 vCPUs (AMD EPYC), summing to 19 s.", "Its runs, timed or not, include those on the perfect crystal, and the semilocal search for the defect's structures."]}}